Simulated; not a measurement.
{"formula": "Pt2Cu9Au", "space_group": "P4/mmm", "property": "Mössbauer parameters", "of": {"nucleus": "197Au"}, "method": {"name": "r²SCAN", "program": "dft", "known_error": "Those of linear gold(I) were 11 to 38% too small, and those of square-planar gold(III) up to 1.9 mm/s off, most of all where the measured one is near zero."}, "notes": ["Spin–orbit coupling is left out, which can move the gradients at and beside Pt and Au. In our tests it moved some heavy elements' by next to nothing, and Bi's in Bi₂Se₃ by over half.", "The line was fitted to shifts from −1.47 to +2.45 mm/s, so one outside that range may be further off."], "structure": {"cell": {"a": 3.702, "c": 11.088}, "sites": [["Pt", "2g", 0, 0, 0.3348], ["Cu", "1c", 0.5, 0.5, 0], ["Cu", "2e", 0, 0.5, 0.5], ["Cu", "2h", 0.5, 0.5, 0.3351], ["Cu", "4i", 0, 0.5, 0.1705], ["Au", "1a", 0, 0, 0]], "relaxed_in": "r²SCAN", "starting_structure": "a calculated one from the Alexandria database"}, "values": {"sites": {"Au": {"isomer_shift_mm_per_s": null, "quadrupole_splitting_mm_per_s": -0.04, "Vzz_1e21_V_per_m2": -0.42, "asymmetry": 0, "Vzz_axis": "along c"}}}, "ground_state": {"method": "r²SCAN", "program": "dft", "energy_above_hull_meV_per_atom": 0, "magnetic_order": "none"}, "notes_on_the_results": {"notes": ["The parameters are for atoms at rest. Velocities are for the γ ray of 77.3 keV. The splitting has the sign of eQVzz, for the ground level's tabulated quadrupole moment Q of +547 mb (Stone, IAEA, INDC(NDS)-0833, 2021).", "At Au the isomer shift comes out as +2.54 mm/s.", "At Au, a coarser mesh of k-points changes the quadrupole splitting by 0.01 mm/s.", "By Löwdin's projections in the DFT code, Au's d orbitals hold 9.73 electrons, and dxy + dx²−y² − (dxz + dyz)/2 − dz² is 0.00, with z along the axis of Vzz. These counts move charge from anions to cations, so they compare only between sites with like neighbours, and to about 0.03 electron. A positive imbalance makes Vzz more positive, but uneven p orbitals, which aren't counted, often outweigh it.", "The isomer shift is against a source in Pt, from the density at the nucleus by a straight line that is fitted to the measured shifts of 12 sites. It misses those by nearly a fifth of their range, so the shift isn't given as a value."]}, "run_times": {"this_property": ["r²SCAN single point with electric field gradients (12 atoms, 1,152 k-points): 2.3 min on 4 vCPUs (Intel Xeon).", "r²SCAN single point with electric field gradients on a coarser k-mesh as a check (12 atoms, 588 k-points): 23 s on 4 vCPUs (Intel Xeon).", "r²SCAN single point (12 atoms, 588 k-points): 61 s on 4 vCPUs (AMD EPYC).", "Together these used 15 vCPU-minutes."]}}